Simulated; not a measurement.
{"formula": "Ba3GaSb2O9", "space_group": "P-3m1", "property": "Mössbauer parameters", "of": {"nucleus": "121Sb"}, "method": {"name": "r²SCAN", "program": "dft", "known_error": "In our tests its isomer shifts missed 16 measured ones by 0.5 mm/s on average, and its quadrupole couplings missed 83 measured ones of various elements, three of them Sb's, by 10% in the median."}, "notes": ["The parameters are for atoms at rest. Velocities are for the γ ray of 37.13 keV. The coupling is eQVzz, for the ground level's tabulated quadrupole moment Q of −543 mb (Stone, IAEA, INDC(NDS)-0833, 2021).", "The isomer shift is against InSb, from the density at the nucleus by a straight line that is fitted to the measured shifts of 16 sites. In our tests that line put InSb itself at +0.47 mm/s, and not at zero. How well it ranks similar crystals hasn't been tested.", "Spin–orbit coupling is left out, which can move the gradients at and beside Sb. In our tests it moved some heavy elements' by next to nothing, and Bi's in Bi₂Se₃ by over half."], "caution": "Some of these results are doubtful; see the notes after them.", "structure": {"cell": {"a": 5.796, "c": 7.112}, "sites": [["Ba", "1a", 0, 0, 0], ["Ba", "2d", "1/3", "2/3", 0.3374], ["Ga", "1b", 0, 0, 0.5], ["Sb", "2d", "1/3", "2/3", 0.8238], ["O", "3e", 0.5, 0, 0], ["O", "6i", 0.1657, 0.8343, 0.6659]], "relaxed_in": "r²SCAN", "starting_structure": "a calculated one from the Alexandria database"}, "values": {"sites": {"Sb": {"isomer_shift_mm_per_s": 2.52, "quadrupole_coupling_mm_per_s": 0.11, "Vzz_1e21_V_per_m2": -0.25, "asymmetry": 0, "Vzz_axis": "along c"}}}, "ground_state": {"method": "r²SCAN", "program": "dft", "energy_above_hull_meV_per_atom": 30, "magnetic_order": "none"}, "notes_on_the_results": {"notes": ["At Sb, a coarser mesh of k-points changes the quadrupole coupling by 0.01 mm/s.", "By Löwdin's projections, Sb's valence shell holds 1.16 s and 1.76 p electrons, of which the p orbital along the axis of Vzz holds 0.59 electrons, and the two across it 0.59 each on average. These counts move charge from anions to cations, so they compare only between sites with like neighbours, and to about 0.03 electron. In our tests an imbalance of under 0.2 electron followed the gradient poorly. In a few test crystals an s electron was worth about −19 mm/s of shift, and a p electron +1.", "The remaining notes are on the crystal's structure and ground state.", "By the formula's charges, its Sb has a partly filled s shell, so in the real crystal those ions may split into two valences and open a gap. In our tests BaBiO₃, SrBiO₃ and BiO₂ were metals with one Bi site, but had gaps in lower forms with two."]}, "run_times": {"this_property": ["r²SCAN single point with electric field gradients, 2 runs (15 atoms): 8 s (525 k-points) and 10 s (972 k-points) on 16 vCPUs (AMD EPYC).", "r²SCAN single point (15 atoms, 525 k-points): 9 s on 16 vCPUs (AMD EPYC).", "Together these used 7.2 vCPU-minutes."]}}